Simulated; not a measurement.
{"film": "amorphous Ga–Zn oxide (Ga:Zn = 5:1)", "defect": "one added H", "method": "Plane-wave PAW DFT in VASP 6.6.1, with the potentials In_d, Ga_d_GW, Zn, O and H, at 450 eV, in a periodic amorphous cell of about 72 metal atoms, made self-consistent at the one k-point (¼, ¼, ¼). Each run begins with a rough one in PBEsol, which in a charged cell gives a BRMIX warning, as it starts from neutral atoms. Every run is a single point at a structure that r²SCAN relaxed in our DFT code, in a cell that a learned potential had quenched. A defect's structure is a minimum from a search about one site. It needn't be the lowest there, nor its charge the stable one. The cell has one defect for about 100 O, and a uniform background cancels any charge. Its O are matched to the perfect film's by the least movement, which also names any vacant site, and a distance from the defect is from the nearest of that site and its H. The O K edge is the absorption of X-rays by one O's 1s electron, in the dipole approximation, as the mean of three polarisations. The cell is made self-consistent, without spin, with a whole 1s electron or half of one taken from that O and from the cell, in the meta-GGA r²SCAN or LAK. With that density held, the empty levels are found at four special k-points. A line's energy is its level, plus the cost in total energy of the whole hole in the same functional, plus one constant for each method, which puts crystalline ZnO's highest peak at 537.6 eV, the median of seven published spectra, which span 1.1 eV. Lines are Gaussians, 1 eV wide at half height, and there are no vibrations or excitations of a second electron. Everything is for 528 to 548 eV. The edge is where the cross-section first reaches 0.25 Mb, the mean energy is weighted by it, and a peak is a maximum that stands out by 3% of the highest. An initial-state shift is the depth of r²SCAN's 1s level with no hole, less the mean in the perfect cell. For that, the levels of the half of the atoms that lie furthest from the defect are aligned with the perfect cell's. The O is the hydroxyl's, or at a vacancy the one within 4 Å whose level the vacancy changes most, up or down. It's compared with the O at the same site of the perfect film. A film's spectrum would be the mean over all its O. The initial-state shifts aren't corrected for the charged defect's periodic images or background. In, Ga and Zn count as bonded to O within 2.65, 2.35 and 2.5 Å, and to H within 2.45, 2.2 and 2.25, and H to O within 1.3.", "film's_making": "The film is modelled by 8 cubic, periodic and stoichiometric cells of 174 atoms, with no surface and no hydrogen of their own. A learned potential cooled each from a melt, at 10 K/ps from 1,900 to 700 K, at no pressure. r²SCAN relaxed the cells to zero pressure, though a cube keeps a shear stress of about 1 GPa, and aged them: it put a vacancy (neutral, and +2) or a proton at each O, or a hydride beside each metal atom, relaxed, undid that and relaxed again, and kept any form that was over 0.04 eV lower with no O–O or metal–metal bond. A wider search can still find lower ones. A sputtered or ALD film isn't made so, and its structure may differ.", "known_errors": "At three sites in r²SCAN with a whole hole, a 3×3×3 mesh in place of the four k-points changed the cross-section by 1% on average, and moved the edge and peaks by at most 0.1 eV, though a faint peak can come or go. No larger cell was tried, and no second code has repeated a spectrum.", "lab_check": "Six measured peaks of crystalline β-Ga₂O₃, In₂O₃ and Mg(OH)₂ were compared with our nearest ones. On the scale that we had fixed beforehand, from the highest peaks of ZnO and MgO, r²SCAN's with a whole hole were 1.0 eV off on average, or 30% of the peaks' spacing, which misses our bar of 15%. That matched different peaks of MgO, so after seeing the spectra we set the scale here on ZnO alone. On it the miss is 0.5 eV (15%) with a whole hole in either functional, which is no fresh test. Half a hole does as well on the oxides, but gives no separate first peak in the hydroxide. The heights weren't checked, and we found no measured spectrum of a film like these or of a defect.", "series": "O K edges: added H atoms in amorphous Ga–Zn oxide (Ga:Zn = 5:1)", "cell": {"name": "cell 1, site 122", "atoms_with_no_defect": "Ga60 Zn12 O102", "side_Å": 12.77, "film's_density_g/cm³": 5.2}, "charge": "+1", "hydrogen_is": "a hydroxyl", "atoms_within_4_Å_of_the_defect_or_described_below,_by_their_numbers_in_this_cell,_xyz_in_Å": "H 174: 0.00 0.00 0.00; O 159: 0.05 -0.55 0.80; O 135: -0.47 1.41 -1.73; O 122: -2.36 -0.04 -0.24; O 134: 2.23 -0.49 -0.81; Ga 12: 1.64 -1.86 0.23; Zn 71: 1.46 0.87 -1.86; Ga 0: -1.92 -0.94 1.33; O 102: 0.08 2.18 1.27; Zn 64: -1.52 2.03 0.01; Ga 7: 0.30 0.75 2.43; Zn 61: -1.49 -0.07 -2.62; O 97: -0.45 -1.66 -2.48; O 139: -1.30 -0.13 2.99; O 162: 0.63 -3.27 -0.51; O 160: 1.24 -2.69 1.89; O 116: -1.52 -2.56 2.20; O 107: 1.78 -0.02 3.28; Ga 58: -0.33 -3.61 1.18; O 108: 2.51 2.45 -1.56; Ga 22: -0.90 -3.31 -1.72; O 78: 1.41 0.00 -3.62; O 77: -2.75 2.32 1.62", "about_this_form": ["The film doesn't go back once this defect is undone, so its changes include a lasting rearrangement."], "O": "atom 159", "is": "a hydroxyl's O", "neighbours_(and_how_many_O_each_metal_has)": "Ga at 2.08 Å (5 O), Ga at 2.10 Å (5 O), Ga at 2.14 Å (5 O); H at 0.970 Å", "from_the_defect_Å": 0.97, "in_the_perfect_film": "Ga at 1.95 Å (5 O), Ga at 1.97 Å (5 O), Ga at 2.09 Å (5 O), Zn at 2.21 Å (5 O)", "moved_from_there_Å": 0.17, "initial-state_shift_in_r²SCAN_eV": 1.11, "of_which_the_change_from_the_perfect_film_eV": 1.01, "absorption_in_the_perfect_film": {"cross-section_in_Mb_at_every_0.5_eV_from_528_eV": {"r²SCAN, whole hole": "0.00 0.00 0.00 0.00 0.00 0.00 0.00 0.01 0.06 0.24 0.64 1.09 1.18 1.09 1.04 0.95 0.81 0.68 0.58 0.58 0.59 0.59 0.58 0.67 0.83 0.81 0.70 0.67 0.69 0.68 0.58 0.50 0.47 0.41 0.34 0.31 0.28 0.25 0.26 0.27 0.26", "r²SCAN, half a hole": "0.00 0.00 0.00 0.00 0.00 0.00 0.01 0.04 0.10 0.25 0.56 0.92 1.01 1.01 1.11 1.11 1.00 0.86 0.74 0.70 0.69 0.63 0.65 0.83 0.97 0.92 0.87 0.89 0.95 0.88 0.74 0.67 0.62 0.52 0.46 0.40 0.35 0.32 0.32 0.32 0.30", "LAK, whole hole": "0.00 0.00 0.00 0.00 0.00 0.00 0.00 0.02 0.08 0.29 0.70 1.05 1.08 1.01 0.97 0.90 0.79 0.66 0.57 0.58 0.58 0.57 0.55 0.65 0.79 0.77 0.65 0.63 0.66 0.67 0.58 0.50 0.47 0.41 0.33 0.31 0.28 0.25 0.25 0.27 0.26"}, "peaks_in_eV_(and_Mb)": {"r²SCAN, whole hole": "533.8 (1.20), 540.2 (0.85)", "r²SCAN, half a hole": "535.2 (1.13), 540.0 (0.97), 542.0 (0.95)", "LAK, whole hole": "533.7 (1.10), 540.2 (0.81), 542.3 (0.68)"}, "edge_eV": {"r²SCAN, whole hole": 532.52, "r²SCAN, half a hole": 532.5, "LAK, whole hole": 532.44}, "mean_energy_eV": {"r²SCAN, whole hole": 538.76, "r²SCAN, half a hole": 539.17, "LAK, whole hole": 538.77}}, "absorption_with_the_defect": {"cross-section_in_Mb_at_every_0.5_eV_from_528_eV": {"r²SCAN, whole hole": "0.00 0.00 0.00 0.00 0.00 0.00 0.00 0.00 0.00 0.00 0.02 0.07 0.17 0.43 0.97 1.63 1.83 1.54 1.09 0.80 0.72 0.69 0.65 0.65 0.67 0.70 0.71 0.68 0.66 0.60 0.52 0.48 0.52 0.54 0.48 0.47 0.51 0.50 0.42 0.36 0.35", "r²SCAN, half a hole": "0.00 0.00 0.00 0.00 0.00 0.00 0.00 0.00 0.00 0.01 0.02 0.06 0.13 0.27 0.55 0.87 1.08 1.29 1.37 1.20 1.06 0.97 0.84 0.79 0.80 0.89 0.94 0.90 0.83 0.76 0.70 0.68 0.69 0.60 0.53 0.58 0.65 0.63 0.53 0.47 0.46", "LAK, whole hole": "0.00 0.00 0.00 0.00 0.00 0.00 0.00 0.00 0.00 0.00 0.02 0.07 0.18 0.44 0.97 1.63 1.82 1.50 1.05 0.79 0.71 0.67 0.63 0.63 0.64 0.65 0.66 0.65 0.64 0.60 0.52 0.48 0.50 0.54 0.49 0.47 0.49 0.48 0.43 0.37 0.34"}, "peaks_in_eV_(and_Mb)": {"r²SCAN, whole hole": "535.9 (1.84), 540.9 (0.71), 544.3 (0.54), 546.1 (0.52)", "r²SCAN, half a hole": "536.9 (1.38), 540.9 (0.94), 546.1 (0.65)", "LAK, whole hole": "535.9 (1.84), 544.5 (0.54)"}, "edge_eV": {"r²SCAN, whole hole": 534.2, "r²SCAN, half a hole": 534.46, "LAK, whole hole": 534.19}, "mean_energy_eV": {"r²SCAN, whole hole": 539.68, "r²SCAN, half a hole": 540.41, "LAK, whole hole": 539.67}}, "change_from_the_perfect_film_eV": {"edge": {"r²SCAN, whole hole": 1.68, "r²SCAN, half a hole": 1.96, "LAK, whole hole": 1.75}, "mean energy": {"r²SCAN, whole hole": 0.91, "r²SCAN, half a hole": 1.23, "LAK, whole hole": 0.9}}, "run_times": ["r²SCAN ground state, with core levels and field gradients, in VASP, 2 runs (174 to 175 atoms): 551 to 720 s each on 16 vCPUs (AMD EPYC, Intel Xeon).", "r²SCAN single point with a core hole, and its absorption at that density, in VASP, 2 runs (174 to 175 atoms): 1,527 to 1,885 s each on 16 vCPUs (Intel Xeon).", "r²SCAN single point with half a core hole, and its absorption at that density, in VASP, 2 runs (174 to 175 atoms): 1,980 to 2,185 s each on 16 vCPUs (AMD EPYC, Intel Xeon).", "LAK single point with a core hole, and its absorption at that density, in VASP, 2 runs (174 to 175 atoms): 1,871 to 2,604 s each on 16 vCPUs (AMD EPYC).", "LAK ground state, with core levels and field gradients, in VASP, 2 runs (174 to 175 atoms): 617 to 727 s each on 16 vCPUs (AMD EPYC, Intel Xeon)."]}